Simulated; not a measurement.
{"formula": "CuAsO4", "space_group": "C2/m", "property": "point defect", "of": {"defect": "Cu on As's site"}, "method": {"name": "HSE06 supercell at one k-point, with the atoms held where r²SCAN+rVV10 left them after a search in PBEsol, and corrected for its size", "program": "VASP 6.6.1, with our DFT code for the band gap and the permittivities, and pydefect 0.10.1 for the correction"}, "notes": ["Charges from 0 to −4 were calculated, in a supercell of 72 atoms whose images lie 9.6 Å apart. There, at one mean-value k-point, away from Γ, VASP relaxed 15 defect structures with PBEsol, and then, with r²SCAN+rVV10, the best at each charge that the defect held. A relaxation stops, often at its first step in the second functional, once it is predicted to gain under 4 meV more in the first or 8 meV in the second, and that gain is counted. One that runs out of steps may have up to 50 meV left. The size correction (after Kumagai and Oba) uses a static permittivity of 4.5 to 18.0 by axis.", "Each charge's spin was chosen at a k-point that splits degenerate levels, and in PBEsol unless another came close there, so a higher one may be the true one. Only the nearest neighbours are listed, so longer bonds may be left out.", "The remaining notes are on the crystal's structure and ground state.", "In our tests on oxides and fluorides of Cu or Ag that is beyond divalent, the gap in r²SCAN+rVV10 was typically 45 to 65% narrower than HSE06's, which may itself be too wide."], "caution": "Some of these results are doubtful; see the notes after them.", "structure": {"cell": {"a": 9.242, "b": 2.711, "c": 5.917, "beta": 122.2}, "sites": [["Cu", "2a", 0, 0, 0], ["As", "2d", 0, 0.5, 0.5], ["O", "4i", 0.1514, 0, 0.586], ["O", "4i", 0.4394, 0, 0.1384]], "relaxed_in": "r²SCAN+rVV10", "starting_structure": "a calculated one from the Alexandria database"}, "values": {"host_band_gap_eV": 2.15, "stable_charges": [0, -1], "further_charges_may_be_stable": true, "transition_levels": [{"charges": "0/-1", "above_valence_band_eV": 0.69, "below_conduction_band_eV": 1.46}]}, "ground_state": {"method": "r²SCAN+rVV10", "program": "our DFT code", "energy_above_hull_meV_per_atom": 95, "magnetic_order": "none"}, "notes_on_the_results": {"notes": ["VASP then ran HSE06 on three of the defect's structures and on the perfect cell, with the atoms held. Those are the states that were stable in r²SCAN or might become so, with any other spin that lay lowest in PBEsol but that neither of the two could hold, and the hybrid hasn't tested any other charge. The valence-band top is the perfect cell's highest level, moved by r²SCAN's step from its k-point to the true top, and the gap of 2.1 eV is HSE06's by our DFT code.", "The study in r²SCAN has these doubts. At a charge of −2, but for the move of the conduction-band bottom to HSE06's, electrons are bound hardly more deeply than in the perfect crystal, if at all, and may lie on the host. So that charge isn't counted. Whether a charge more negative than −1 is stable isn't known, since that turns on an energy that this method can't give. The hybrid ran only on its structures, so a level beside a charge of −2 isn't settled here either.", "As the Fermi level rises through the gap, the defect's charge goes from 0 to −1. (0/−1) lies 0.69 eV above the valence-band top and 1.46 eV below the conduction-band bottom. No positive state was found to be stable in the gap.", "Counting from the valence-band top, the study from r²SCAN+rVV10's energies, in the same gap, has (0/−1) at 1.21 eV; (−1/−2) at 2.11 eV. Not all of that study's levels are settled.", "At a charge of −1, with one unpaired electron and 49% of the atoms' spin on one Cu, it has 6 O at 1.86 to 1.96 Å, where As had 6 O at 1.82 to 1.90 Å. At a charge of 0, it has 6 O at 1.86 to 1.93 Å, where As had 6 O at 1.82 to 1.90 Å.", "At a charge of −2, HSE06 leaves a force of 0.9 eV/Å, net of any in the perfect cell, on an atom of a localised state that misses being stable by 0.05 eV, so that state might gain up to some tenths of an eV by relaxing.", "Where Cu has a partly filled d or f shell, its levels are less sure, since its structures and spins come from semilocal functionals, and a hybrid too can misplace such a shell. No run was made at a positive charge, since the search stops where PBEsol shows no level of the defect's own for more holes, so such a state isn't ruled out. Not every starting structure settled in the search for a distortion that traps a hole at a charge of −2, so a lower state at a charge of −1 may have been missed.", "The remaining notes are on the crystal's structure and ground state.", "Another structure of this formula, one built by analogy with a form of AuAsO₄, in space group C2/c, lies 16 meV per atom below the crystal."], "on_the_method": {"known_error": "This sort of defect wasn't checked systematically, but donors' levels deeper than 0.1 eV were 0.3 eV from measured ones on average, and anion vacancies' 0.5 eV."}}, "run_times": {"this_property": ["Our DFT code, r²SCAN single point, 2 runs (6 atoms): 6 s (144 k-points) and 8 s (675 k-points) on 4 vCPUs (AMD EPYC).", "Our DFT code, r²SCAN single point with band energies, 3 runs (6 atoms, 400 k-points): from 7 s (bands at 33 k-points) to 16 s (bands at 498 k-points) on 4 vCPUs (AMD EPYC), summing to 31 s.", "Our DFT code, HSE06 single point with band energies (6 atoms, 240 k-points, bands at 5 k-points): 69 s on 16 vCPUs (AMD EPYC).", "Our DFT code, r²SCAN single point with band energies (6 atoms, 288 k-points, bands at 4 k-points): 8 s on 4 vCPUs (AMD EPYC).", "Our DFT code, r²SCAN DFPT Γ-point phonons, permittivity and Born charges with their ground state (6 atoms, 400 k-points, further k-points of its own for the field's response): 18 s on 16 vCPUs (AMD EPYC).", "pydefect, finite-size charge corrections, 16 runs: 2 to 4 s each on 4 vCPUs (AMD EPYC), summing to 44 s.", "Its runs, timed or not, include those on the perfect crystal, and the semilocal search for the defect's structures."]}}